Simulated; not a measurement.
{"formula": "Ta2FeNi", "space_group": "Amm2", "property": "Bader charges", "method": {"name": "r²SCAN, with Bader's analysis of the density", "program": "our DFT code", "known_error": "In our tests on over 100 crystals, our DFT code's and VASP's mean charges of an element differed by 0.01 e in the median, and by about 0.3 e at most, in perchlorates, where our DFT code's match a calculation with all the electrons."}, "notes": ["A Bader charge is not an oxidation state: in a salt it's usually smaller, and in an alloy it also counts how the atoms share the space.", "Our own script averages the atoms' charges, and gives any maximum of the density on a bond between two like atoms of a non-metal or metalloid to those atoms.", "Electrons between the atoms, as in an electride, count as an atom's unless the density has a maximum there.", "The values leave out spin–orbit coupling.", "The remaining notes are on the crystal's structure and ground state.", "r²SCAN puts the magnetic metals Cr, Fe and Co too low in energy beside many of their compounds, so one that has been made can seem unstable, most of all where that element is among its competing phases."], "values": {"mean_charges_e": {"Ta": 1.12, "Fe": -1.07, "Ni": -1.16}, "mean_basin_volumes_Å3": {"Ta": 14.1, "Fe": 14.4, "Ni": 14.3}}, "structure": {"cell": {"a": 4.026, "b": 2.972, "c": 9.496}, "sites": [["Ta", "2a", 0, 0, 0], ["Ta", "2b", 0.5, 0, 0.2884], ["Fe", "2a", 0, 0, 0.7386], ["Ni", "2b", 0.5, 0, 0.5625]], "relaxed_in": "r²SCAN", "starting_structure": "a calculated one from the Alexandria database"}, "ground_state": {"method": "r²SCAN", "program": "our DFT code", "energy_above_hull_meV_per_atom": 124, "magnetic_order": "none"}, "run_times": {"this_property": ["Our DFT code, r²SCAN single point with Bader charges (4 atoms, 3,888 k-points): 52 s on 4 vCPUs (AMD EPYC)."]}}